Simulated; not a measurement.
{"formula": "NiPO4", "space_group": "P2_1/c", "property": "band gap", "method": {"name": "HSE06, without phonons or spin–orbit coupling", "program": "dft", "known_error": "In our tests on 44 magnetic insulators of 3d metals, HSE06 missed the measured gap, mostly an edge of absorption, by 0.7 eV on average, and was usually too wide."}, "notes": ["Excitations within a partly filled d shell can absorb light far below this gap.", "Coordinates of k are in the reciprocal axes of the conventional cell.", "The remaining notes are on the crystal's structure and ground state.", "r²SCAN+U can choose the wrong magnetic order, or give one to a crystal that really has none."], "caution": "The crystal's structure or ground state is in some doubt; see the notes after the results.", "structure": {"cell": {"a": 4.985, "b": 9.984, "c": 8.689, "beta": 122.1}, "sites": [["Ni", "4e", 0.1673, 0.1722, 0.4654], ["P", "4e", 0.1275, 0.6012, 0.8031], ["O", "4e", 0.1275, 0.6506, 0.9706], ["O", "4e", 0.092, 0.0523, 0.2866], ["O", "4e", 0.1451, 0.1592, 0.8761], ["O", "4e", 0.4438, 0.645, 0.8266]], "relaxed_in": "r²SCAN+U (U = 2.4 eV on Ni)", "starting_structure": "a calculated one from the Alexandria database"}, "values": {"band_gap_eV": 3.03, "gap_type": "indirect, but nearly direct", "valence_top_at": "Γ", "conduction_bottom_at": "zone-boundary point k = (0.5, 0, 0)", "least_direct_gap_eV": 3.05, "least_direct_gap_at": "Γ", "sizes_of_the_largest_moments_within_atomic_spheres_μB": {"Ni": 2.08, "O": 0.15}}, "ground_state": {"method": "r²SCAN+U", "program": "dft", "energy_above_hull_meV_per_atom": 207, "band_gap_eV": 1.69, "magnetic_order": "antiferromagnetic"}, "notes_on_the_results": {"notes": ["The remaining notes are on the crystal's structure and ground state.", "Another structure of this formula, one from the Materials Project in space group P2_1/m, lies 83 meV per atom below the crystal."]}, "run_times": {"this_property": ["HSE06 single point with band energies (24 atoms, 24 k-points, bands at 5 k-points, spin-polarised): 5.0 min on 16 vCPUs (Intel Xeon)."]}}